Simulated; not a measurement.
{"material": "LaIr₂ on AlN(000-1)", "family": "contacts to nitride semiconductors", "design": {"semiconductor": "AlN", "face": "(000-1)", "contact": "LaIr2"}, "name": "LaIr₂ on AlN(000-1)", "semiconductor": "AlN", "semiconductor_face": "(000-1)", "contact": "LaIr2", "contact_structure": "relaxed from COD 2310884", "contact_space_group": "Fd-3m", "spin": "none, so any magnetic order is left out", "terminating_element": null, "segregated_element": null, "method": "Periodic cells of alternating semiconductor and contact, each with two interfaces and its own orientation of the contact, which takes the strain. The learned potential PET-MAD chose each cell's endings and arrangement. Our DFT code then relaxed all but the semiconductor's middle in r²SCAN (PAW, 480 eV). The potential searched the cell twice, on slabs with 6 and with 12 Å of the contact, and the first structure was kept unless the second was over 0.02 J/m² lower by that potential. A barrier joins r²SCAN's Fermi level to the bulk's HSE06 band edges through the electrostatic potential in that middle, with spin–orbit coupling in the valence edge. It is the named face's, and the interface energy is the mean of that face's and the opposite one's. The interface energy is against the bulk semiconductor and the strained contact, whose strain energy is the learned potential's, at the chemical potentials given, which are in the middle of any range that is left free, and against the pure element for any added atoms. That with no reservoir has each cell at the potentials that favour it least, of those that the two crystals allow. A relaxation has settled once its forces are under 0.12 eV/Å and the next step promises under 0.03 eV, or once they are under 0.35 eV/Å and two steps have gained under 0.03 eV.", "check_against_measurements": {"summary": "This method failed its comparison with measurements on such contacts. Against published electron barriers of 13 contacts on GaN and AlN, it was 1.16 eV off (root mean square), though studies of n-type and p-type layers differ by more than that among themselves. Within one study, the difference between two contacts was 1.00 eV off, which is worse than the 0.42 eV of predicting none. AlGaN₂, BN, most compounds and interface energies are unchecked. That comparison came before the search was made to favour stoichiometric faces, and a rerun of most of its cases was still worse than predicting none. The calculated gaps of GaN and AlN are 3.15 and 5.61 eV, against a measured 3.43 (Liu et al., MRS Proceedings) and 6.02 (Physical Review B 82, 075208, 2010). So these values are this method's, and aren't known to be a real contact's.", "properties": {}}, "notes": ["with one cell, the barrier is that of the arrangement found, and another search could give a different one", "on this polar face the barrier is rough, as the potential's slope in the semiconductor's middle is followed in a straight line to the face", "every interface is clean and at 0 K; the search lets the outer 3 to 4 Å of each crystal mix, which for a reactive metal can take up most or all of the contact, as that may be only 11 Å thick", "the search is short and can miss the lowest arrangement, and the barriers have no image lowering or band bending", "the k-mesh is shifted to leave out the zone's centre, so states at a band's very edge aren't sampled; a negative barrier means that the Fermi level lies in the band, and its size is rough", "VASP supplied the band edges' small steps from the k-mesh to the true extrema, and the spin–orbit shift", "in choosing the cells, any more or less N than a stoichiometric face has was priced at whichever end of the semiconductor's range of chemical potentials favours it least", "the search could add or remove outer atoms, so the element that meets the contact needn't be the one that usually ends this face"], "electron_barrier_eV": 2.58, "hole_barrier_eV": 3.03, "hse06_band_gap_eV": 5.61, "interface_energy_J_per_m2": 1.81, "interface_energy_with_no_reservoir_J_per_m2": 2.0, "values_are": "means over the cells", "cells_without_a_result": 0, "barrier_standard_error_eV": 0.27, "barrier_standard_error_is": "from the 0.27 eV by which such a contact's cells usually scatter", "chemical_potentials_against_the_elements_eV": {"Al": -1.63, "N": -1.63, "La": -1.18, "Ir": -0.59}, "cells": [{"contact_face": "(111)", "contact_strains_percent": [-1.2, -1.2], "area_angstrom2": 25.1, "formula": "Al27Ir11La6N27", "electron_barrier_eV": 2.58, "hole_barrier_eV": 3.03, "interface_energy_J_per_m2": 1.81, "rough_electron_barrier_at_the_opposite_face_eV": 3.13, "k_mesh": [6, 6, 1], "largest_force_eV_per_angstrom": 0.042, "relaxation_settled": true, "thickest_mixed_layer_angstrom": 0.0, "contact_atoms": 17, "contact_atoms_over_3.6_angstrom_from_the_semiconductors": 12, "structure_from_the_learned_potential": {"lattice_angstrom": [[4.659, 2.69, 0.0], [-4.659, 2.69, 0.0], [2.554, 0.633, 36.049]], "species": ["La", "Ir", "La", "Ir", "Ir", "Ir", "Al", "Al", "Al", "N", "N", "N", "Al", "Al", "Al", "N", "N", "N", "Al", "Al", "Al", "N", "N", "N", "Al", "Al", "Al", "N", "N", "N", "Al", "Al", "Al", "N", "N", "N", "Al", "Al", "Al", "N", "N", "N", "Al", "Al", "Al", "N", "N", "N", "Al", "Al", "Al", "N", "N", "N", "Al", "Al", "Al", "N", "N", "N", "La", "La", "Ir", "Ir", "Ir", "La", "Ir", "La", "Ir", "Ir", "Ir"], "cartesian_positions_angstrom": [[0.547, 1.208, -15.369], [-1.053, 3.868, -14.778], [2.113, 3.873, -13.935], [4.541, 2.64, -12.736], [-0.144, 2.528, -12.553], [-2.463, 3.87, -12.49], [1.523, 2.653, -10.324], [-1.52, 2.71, -10.307], [4.65, 2.687, -10.228], [3.066, 3.594, -9.718], [-3.094, 3.572, -9.649], [0.018, 3.582, -9.635], [3.091, 3.591, -7.778], [-3.097, 3.587, -7.741], [0.004, 3.58, -7.738], [-0.008, 0.006, -7.192], [-1.552, 2.682, -7.173], [1.558, 2.689, -7.169], [-1.552, 2.686, -5.266], [-0.003, 0.002, -5.274], [1.556, 2.69, -5.264], [1.552, 0.895, -4.686], [-1.552, 0.895, -4.68], [-0.0, 3.588, -4.687], [1.553, 0.897, -2.781], [-1.553, 0.897, -2.781], [0.0, 3.586, -2.781], [-1.553, 2.69, -2.193], [0.0, 0.0, -2.193], [1.553, 2.69, -2.193], [-1.553, 2.69, -0.294], [0.0, 0.0, -0.294], [1.553, 2.69, -0.294], [1.553, 0.897, 0.294], [-1.553, 0.897, 0.294], [0.0, 3.586, 0.294], [1.553, 0.897, 2.193], [-1.553, 0.897, 2.193], [0.0, 3.586, 2.193], [-1.553, 2.69, 2.781], [0.0, 0.0, 2.781], [1.553, 2.69, 2.781], [-1.552, 2.69, 4.674], [0.001, -0.0, 4.674], [1.555, 2.69, 4.674], [1.552, 0.896, 5.278], [-1.552, 0.898, 5.278], [0.001, 3.585, 5.278], [1.549, 0.897, 7.166], [0.003, 3.583, 7.166], [-1.55, 0.9, 7.166], [-1.556, 2.697, 7.774], [-0.004, 5.373, 7.774], [1.562, 2.689, 7.774], [-1.585, 2.728, 9.652], [-0.013, 5.332, 9.652], [1.604, 2.701, 9.653], [1.52, 0.887, 10.322], [-1.543, 0.932, 10.323], [0.027, 3.562, 10.323], [0.001, 1.793, 12.087], [-3.108, 1.792, 12.825], [-0.778, 3.206, 14.535], [3.82, 3.121, 14.539], [1.595, 1.761, 14.545], [-3.118, 1.806, 16.267], [-0.013, 1.801, 16.741], [3.095, 1.806, 17.374], [0.756, 0.477, 19.047], [0.763, 3.144, 19.02], [-1.557, 1.81, 19.061]]}, "structure_relaxed_in_r2scan": {"lattice_angstrom": [[4.659, 2.69, 0.0], [-4.659, 2.69, 0.0], [2.511, 0.701, 36.068]], "species": ["La", "Ir", "La", "Ir", "Ir", "Ir", "Al", "Al", "Al", "N", "N", "N", "Al", "Al", "Al", "N", "N", "N", "Al", "Al", "Al", "N", "N", "N", "Al", "Al", "Al", "N", "N", "N", "Al", "Al", "Al", "N", "N", "N", "Al", "Al", "Al", "N", "N", "N", "Al", "Al", "Al", "N", "N", "N", "Al", "Al", "Al", "N", "N", "N", "Al", "Al", "Al", "N", "N", "N", "La", "La", "Ir", "Ir", "Ir", "La", "Ir", "La", "Ir", "Ir", "Ir"], "cartesian_positions_angstrom": [[0.64, 1.135, -15.376], [-0.942, 3.797, -14.793], [2.219, 3.828, -13.932], [4.64, 2.578, -12.77], [-0.051, 2.492, -12.57], [-2.368, 3.844, -12.531], [1.521, 2.649, -10.312], [-1.524, 2.722, -10.299], [4.658, 2.697, -10.272], [3.073, 3.595, -9.725], [-3.104, 3.571, -9.633], [0.015, 3.599, -9.636], [3.092, 3.591, -7.793], [-3.103, 3.586, -7.746], [0.002, 3.588, -7.75], [-0.012, 0.009, -7.176], [-1.552, 2.684, -7.169], [1.556, 2.692, -7.166], [-1.554, 2.687, -5.271], [-0.007, 0.004, -5.274], [1.555, 2.693, -5.27], [1.551, 0.897, -4.682], [-1.554, 0.898, -4.674], [-0.001, 3.589, -4.682], [1.553, 0.897, -2.781], [-1.553, 0.897, -2.781], [0.0, 3.586, -2.781], [-1.553, 2.69, -2.193], [0.0, 0.0, -2.193], [1.553, 2.69, -2.193], [-1.553, 2.69, -0.294], [0.0, 0.0, -0.294], [1.553, 2.69, -0.294], [1.553, 0.897, 0.294], [-1.553, 0.897, 0.294], [0.0, 3.586, 0.294], [1.553, 0.897, 2.193], [-1.553, 0.897, 2.193], [0.0, 3.586, 2.193], [-1.553, 2.69, 2.781], [0.0, 0.0, 2.781], [1.553, 2.69, 2.781], [-1.554, 2.69, 4.68], [-0.001, -0.001, 4.679], [1.553, 2.689, 4.679], [1.55, 0.896, 5.272], [-1.553, 0.898, 5.273], [-0.0, 3.585, 5.273], [1.547, 0.897, 7.171], [-0.0, 3.582, 7.172], [-1.552, 0.899, 7.172], [-1.559, 2.695, 7.76], [-0.004, 5.372, 7.76], [1.558, 2.689, 7.761], [-1.592, 2.724, 9.656], [-0.012, 5.329, 9.658], [1.6, 2.703, 9.659], [1.516, 0.892, 10.296], [-1.539, 0.928, 10.293], [0.019, 3.557, 10.294], [-0.011, 1.794, 12.087], [-3.112, 1.796, 13.001], [-0.748, 3.205, 14.602], [3.821, 3.124, 14.603], [1.592, 1.746, 14.592], [-3.084, 1.804, 16.352], [0.022, 1.797, 16.784], [3.138, 1.802, 17.432], [0.801, 0.481, 19.078], [0.808, 3.153, 19.013], [-1.485, 1.804, 19.12]]}}], "notes_on_the_results": {"notes": ["the search could add or remove atoms at the chemical potentials given, as if from a reservoir, and the interface energy includes what that gained; had the two crystals been their only source, with pure elements left over, the same cells would give 2.00 J/m², or less if those elements reacted in turn"]}, "run_times": ["structure search with the learned potential PET-MAD, 2 runs (70 to 71 atoms): 436 to 573 s each on 16 vCPUs (AMD EPYC).", "r²SCAN relaxation in our DFT code (71 atoms): 148 s on 16 vCPUs (AMD EPYC).", "r²SCAN single point in our DFT code (71 atoms): 237 s on 16 vCPUs (AMD EPYC).", "structure search with the learned potential PET-MAD (71 atoms): 695 s on 16 vCPUs (AMD EPYC)."]}